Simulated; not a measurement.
{"formula": "NbIr", "space_group": "P4/mmm", "property": "surface energy and work function", "of": {"face": "(0 0 1)", "termination": "half a plane of Ir, with Nb at 1.93 Å beneath it as cut"}, "method": {"name": "r²SCAN on a slab", "program": "dft", "known_error": "In our r²SCAN tests, work functions were 0.2 eV too low on average and up to 0.7 (37 faces of 16 crystals), and five elements' mean surface energies within 21% of measurement; compounds' are untested."}, "notes": ["The surface stress is rough: in our test on one face of a metal, it went from 0.8 to 1.9 N/m with the mesh and the thickness.", "The cut leaves half of one plane on each side, and a face that ends in a whole plane can have very different values.", "The cut breaks 48.9 Nb–Ir (2.80 Å) and 12.2 Ir–Ir (2.86 Å) bonds per nm², for the two new faces together.", "The slab is bare and stoichiometric. A learned potential (PET-OMat) chose its cut and starting positions, from which r²SCAN relaxed it. A reconstruction may have been missed, and no other thickness was tried.", "The values leave out spin–orbit coupling."], "values": {"surface_energy_J_per_m2": 3.0, "work_function_eV": 4.41, "tensile_surface_stress_averaged_over_directions_N_per_m": 2.0, "outer_atoms_move_out_from_slab_middle_A": {"Ir": -0.2}}, "structure": {"cell": {"a": 2.861, "c": 3.869}, "sites": [["Nb", "1a", 0, 0, 0], ["Ir", "1d", 0.5, 0.5, 0.5]], "relaxed_in": "r²SCAN", "starting_structure": "a measured one from the Crystallography Open Database", "slab": {"atoms": 16, "thickness_A": 15.5, "surface_cell": {"a": 2.86, "b": 5.72, "gamma": 90.0}}}, "ground_state": {"method": "r²SCAN", "program": "dft", "energy_above_hull_meV_per_atom": 0, "magnetic_order": "none"}, "notes_on_the_results": {"notes": ["Another cut of this face gives 3.2 J/m², as the mean of its two sides."]}, "run_times": {"this_property": ["The learned potential PET-OMat, first guess at the structure, which DFT may not use (2 atoms): 12 s on 4 vCPUs (Intel Xeon).", "The learned potential PET-OMat, screening and relaxations of candidate slabs, 3 runs (at most 112 atoms): from 19 s (1 face) to 65 s (12 faces) on 16 vCPUs (AMD EPYC), summing to 1.7 min.", "r²SCAN relaxation in a fixed cell, 4 runs (cell with vacuum): from 25 s (10 atoms, 130 k-points, 3 steps) to 83 s (20 atoms, 65 k-points, 5 steps) on 16 vCPUs (AMD EPYC), summing to 4.0 min.", "r²SCAN relaxation in a fixed cell (8 atoms, 169 k-points, cell with vacuum, 3 steps): 57 s on 4 vCPUs (AMD EPYC).", "r²SCAN single point, 3 runs (cell with vacuum): from 17 s (14 atoms, 228 k-points) to 31 s (16 atoms, 190 k-points) on 16 vCPUs (AMD EPYC), summing to 72 s.", "r²SCAN single point, 7 runs: from 6 s (2 atoms, 6,137 k-points) to 55 s (10 atoms, 266 k-points, cell with vacuum) on 4 vCPUs, summing to 2.8 min.", "Together these used 2.1 vCPU-hours.", "These runs were for 5 cuts of its faces together."]}}